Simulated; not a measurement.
{"formula": "LiNiO2", "space_group": "P2_1/c", "property": "a calculation that gave no result", "of": {"calculation": "magnetocrystalline anisotropy", "settings": {"functional": "r2SCAN", "self-consistent": false}}, "method": {"name": "magnetocrystalline anisotropy, for the crystal as relaxed in r²SCAN+U (U = 2.4 eV on Ni)", "program": "dft"}, "notes": ["The remaining notes are on the crystal's structure and ground state.", "In our tests on oxides, the gap in r²SCAN with a U missed measured ones by 0.5 eV on average, and was about as often too wide as too narrow.", "r²SCAN+U can choose the wrong magnetic order, or give one to a crystal that really has none."], "structure": {"cell": {"a": 4.926, "b": 2.919, "c": 4.887, "beta": 107.5}, "sites": [["Li", "2a", 0, 0, 0], ["Ni", "2d", 0.5, 0, 0.5], ["O", "4e", 0.2758, 0.0506, 0.753]], "relaxed_in": "r²SCAN+U (U = 2.4 eV on Ni)", "starting_structure": "a calculated one from the Open Quantum Materials Database"}, "ground_state": {"method": "r²SCAN+U", "program": "dft", "energy_above_hull_meV_per_atom": 4, "magnetic_order": "antiferromagnetic"}, "notes_on_the_results": {"notes": ["The anisotropy is not settled, since second variation couldn't be solved, and self-consistent runs alone aren't made for an order of so low a symmetry. The finest k-mesh has 125 points, with a smearing of 0.05 eV."]}, "run_times": {"this_calculation": ["r²SCAN single point with force-theorem magnetic anisotropy, stopped by an error (16 atoms, 5×5×5 k-mesh, spin-polarised): 32 s on 16 vCPUs (Intel Xeon).", "r²SCAN single point (16 atoms, 5×5×5 k-mesh, spin-polarised): 25 s on 16 vCPUs (Intel Xeon).", "pymatgen, Ewald sums of magnetic dipoles: 1 s on 4 vCPUs (AMD EPYC).", "Together these used 15 vCPU-minutes."]}}